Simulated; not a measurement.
{"material": "amorphous SiO₂/largely crystalline HfO₂ with an oxide layer of 75% V and 25% W", "family": "dipole layers between amorphous silica and largely crystalline hafnia", "design": {"dopant": "W", "codopant": "V", "share": 75}, "added_cations_1e14_per_cm2": {"V": 5.44, "W": 1.81}, "method": "Learned potentials made this structure. NEP89 quenched the two films, and PET-MAD relaxed them, and then, with every mass set to 25 u, melted the middle of the stack at 5000 K, held it at 3200 K for 4.5 ps, cooled it to 1400 K in 9 ps and then to 100 K, and relaxed it. r²SCAN at 500 eV (PAW, Γ point, dipole correction) then relaxed it for up to 12 steps, towards 0.12 eV/Å. Atoms tagged 0 stayed where the potentials put them, and those tagged 2 moved as one body. The undoped stacks' and crystalline oxides' values were calculated beforehand in the DFT code, with the same PAW files. A threshold shift is the vacuum step of a blank, which is the same stack with a layer of HfO₂, less this stack's.", "check_against_measurements": "This method missed its check: for six elements, differences between mean shifts were 0.32 V off, where 0.25 was allowed and predicting no change gives 0.44. That supports a large change's direction, and not its size. The other quantities are unchecked. No measured shift was compared for V. No measured shift was compared for W.", "limits": "There is no silicon channel, gate metal or fixed charge, and the layer was put at the interface by hand. The potentials have no explicit long-range electrostatics. PET-MAD's energies favour large dipoles more than r²SCAN's do, so it probably exaggerates differences between layers. The slab's free faces can set its gap. The melt's height is fixed by an assumed volume for each oxide, which the added thickness mostly repeats.", "note": "This is one small glass. Its step scatters from glass to glass by 0.6 to 1.2 V, depending on the layer, so only the mean of many is a prediction. A state's shares are as the DFT code divides it among the atoms, and another division would give other shares.", "zero_of_the_shifts": "The blank only adds HfO₂ to HfO₂, which should shift nothing, yet its vacuum step lies 0.26 ± 0.05 V from that of the stack with no layer, for an unknown cause. So the zero of these shifts is unsure by about that much, and those from the blank were mostly more negative than the measured ones. This layer's mean shift is negative from the blank and positive from the stack with no layer, so the calculation doesn't show which way it moves a threshold.", "threshold_shift_of_all_cells_V": {"mean": -0.19, "standard_error": 0.072, "cells": 119, "mean_from_the_stack_with_no_layer": 0.081}, "r2SCAN": {"vacuum_step_hafnia_less_silica_eV": -0.464, "slab_gap_eV": 1.966, "highest_filled_state_shares": {"Si": 0.0, "O": 0.95, "Hf": 0.05, "W": 0.0, "V": 0.0}, "lowest_empty_state_shares": {"Si": 0.02, "O": 0.29, "Hf": 0.01, "W": 0.0, "V": 0.68}, "threshold_shift_V": -0.803, "largest_force_left_eV_per_angstrom": 0.114, "dopants": {"V": {"effective_coordination_number": 3.92, "oxygen_bond_angstrom": 1.724, "share_of_its_oxygens_on_Si": 0.29, "share_of_its_oxygens_on_Hf": 0.58}, "W": {"effective_coordination_number": 4.65, "oxygen_bond_angstrom": 1.851, "share_of_its_oxygens_on_Si": 0.0, "share_of_its_oxygens_on_Hf": 0.9}}, "Si_O_Si_bridges": 43, "oxygens_on_one_Si": 10, "O_O_bonds": 0}, "structure_from_the_learned_potentials": {"cell_angstrom": [10.5, 10.5, 30.0], "elements": "Si O Si O O O O O O Si O O Si O O O Si O O O Si O O O Si O O O O O Si O Si Si Si Si Si Si O O O O O Si Si O O O Si O O Si O Si Si O O Si O Si O O O O Si O O O O O Si O O O O Hf O O O O Hf O O Hf O Hf Hf O O O O O Hf O Hf O Hf O Hf Hf Hf O Hf O Hf O Hf O Hf O O Hf O O Hf O Hf O O O O O O Hf Hf Hf Hf O O O O Hf O O O O O O O O O Hf O O O W O V V O W O V O O O O O O O O O O O O V O V V O O O O", "tags": "11010110011110111000000011111010111100011100100100101001100110111001000112222112122212121111211211121212221122211211221112111221122222221111221211111111111111111111111111111", "positions_angstrom": [[10.188, 2.261, 13.422], [8.673, 2.108, 12.904], [9.562, 9.841, 6.397], [7.412, 7.08, 10.638], [8.583, 8.67, 5.789], [0.487, 2.848, 12.136], [10.214, 0.916, 10.426], [3.155, 3.699, 7.952], [9.185, 4.072, 5.692], [3.437, 6.773, 10.809], [3.385, 0.199, 9.629], [10.244, 9.343, 12.012], [7.527, 8.387, 9.615], [2.905, 9.26, 7.684], [3.228, 8.077, 9.925], [5.644, 3.624, 9.619], [2.592, 9.347, 9.229], [1.441, 1.63, 7.387], [7.373, 2.01, 5.871], [2.531, 6.176, 7.402], [7.741, 3.559, 6.323], [5.068, 5.57, 7.681], [2.299, 7.861, 5.461], [6.284, 1.317, 8.143], [10.495, 9.672, 13.575], [1.432, 2.811, 9.707], [8.971, 9.079, 9.783], [2.014, 0.895, 11.644], [6.72, 0.686, 12.167], [8.574, 0.166, 7.414], [6.017, 9.86, 11.642], [7.752, 3.458, 7.978], [5.465, 6.826, 14.559], [6.808, 2.636, 9.006], [3.518, 0.62, 11.168], [7.461, 2.08, 11.893], [7.122, 0.737, 6.886], [2.515, 6.272, 5.784], [0.587, 4.054, 7.407], [9.204, 9.189, 14.399], [4.41, 10.0, 11.919], [3.331, 5.522, 9.797], [2.121, 0.061, 5.483], [1.067, 1.28, 5.818], [6.398, 7.145, 11.932], [4.037, 5.784, 5.307], [10.129, 0.573, 5.484], [1.045, 9.345, 9.654], [3.575, 5.255, 8.236], [0.416, 9.106, 6.908], [6.493, 3.336, 12.313], [7.108, 8.424, 6.488], [0.685, 2.584, 18.286], [5.492, 5.781, 6.121], [1.964, 9.177, 6.358], [6.381, 9.466, 10.097], [6.607, 8.652, 12.513], [1.657, 3.068, 8.124], [7.347, 8.009, 8.047], [0.916, 1.893, 10.922], [4.936, 6.949, 11.321], [6.373, 9.893, 6.328], [3.903, 7.16, 14.073], [10.283, 3.371, 14.567], [10.234, 9.788, 10.467], [0.985, 2.749, 5.109], [1.237, 5.369, 5.236], [7.712, 2.192, 10.292], [6.233, 7.219, 5.855], [6.572, 4.59, 5.795], [0.334, 4.105, 5.806], [7.902, 7.377, 16.735], [6.416, 0.235, 15.943], [2.377, 8.16, 23.07], [0.614, 3.227, 24.885], [4.126, 7.046, 23.357], [5.871, 5.64, 22.871], [0.731, 9.711, 21.266], [2.41, 8.443, 19.506], [7.63, 0.42, 24.822], [5.941, 0.29, 20.717], [4.122, 3.231, 24.884], [0.62, 0.418, 24.828], [4.119, 1.796, 23.359], [1.212, 10.181, 17.046], [0.626, 7.044, 23.364], [7.631, 2.916, 19.518], [7.617, 3.229, 24.881], [7.812, 9.492, 20.39], [4.051, 6.207, 19.123], [6.446, 6.848, 18.825], [10.468, 4.763, 16.728], [9.368, 4.379, 24.458], [9.146, 1.323, 19.228], [7.01, 5.535, 17.082], [2.364, 0.383, 22.873], [9.535, 0.059, 20.807], [7.595, 1.566, 21.224], [2.323, 6.121, 20.427], [2.368, 4.378, 24.458], [2.691, 10.04, 20.936], [5.869, 2.911, 23.063], [7.638, 9.062, 15.6], [4.118, 5.67, 24.825], [0.616, 1.793, 23.356], [4.132, 8.479, 24.885], [5.755, 5.894, 20.57], [4.073, 6.76, 21.374], [5.871, 4.38, 24.452], [7.625, 8.479, 24.883], [5.876, 8.163, 23.062], [1.654, 5.856, 16.792], [0.562, 1.889, 21.114], [9.369, 5.639, 22.878], [9.984, 0.756, 17.54], [6.253, 4.046, 20.361], [9.379, 9.632, 24.454], [9.379, 8.161, 23.07], [4.638, 1.979, 16.731], [9.084, 4.299, 20.424], [2.208, 0.732, 19.462], [0.63, 8.476, 24.891], [2.986, 4.363, 16.663], [4.452, 8.134, 18.522], [8.059, 8.379, 18.639], [7.621, 1.795, 23.352], [5.878, 9.628, 24.454], [5.56, 4.231, 17.839], [4.652, 9.242, 20.273], [5.873, 0.386, 22.871], [7.617, 5.672, 24.83], [7.625, 7.046, 23.358], [4.122, 0.42, 24.827], [2.367, 2.907, 23.073], [9.374, 0.386, 22.867], [2.362, 5.635, 22.875], [1.917, 4.16, 20.469], [6.202, 1.316, 18.911], [9.129, 2.003, 16.344], [4.095, 10.026, 17.438], [0.62, 5.668, 24.835], [2.377, 9.629, 24.459], [2.808, 7.738, 17.117], [9.368, 2.914, 23.065], [7.63, 6.607, 21.262], [1.658, 2.498, 19.73], [4.16, 1.123, 21.252], [2.245, 7.281, 13.665], [9.277, 5.926, 20.769], [6.238, 9.222, 18.081], [1.218, 8.598, 17.908], [8.614, 9.85, 17.208], [5.482, 0.442, 17.331], [0.218, 0.772, 13.855], [0.442, 6.627, 21.211], [8.049, 4.69, 15.452], [2.279, 6.777, 11.98], [5.507, 5.811, 15.785], [1.354, 6.193, 18.681], [4.106, 4.57, 12.065], [8.128, 3.948, 17.849], [10.226, 9.215, 18.966], [5.948, 8.262, 15.036], [1.39, 8.818, 13.891], [3.446, 2.902, 18.997], [9.313, 3.76, 16.039], [4.318, 1.993, 11.325], [4.141, 3.416, 17.524], [5.061, 3.537, 11.334], [1.486, 6.204, 14.64], [0.28, 7.594, 16.803], [9.11, 6.68, 19.261], [6.388, 6.265, 13.295]]}, "structure_after_r2SCAN": {"cell_angstrom": [10.5, 10.5, 30.0], "elements": "Si O Si O O O O O O Si O O Si O O O Si O O O Si O O O Si O O O O O Si O Si Si Si Si Si Si O O O O O Si Si O O O Si O O Si O Si Si O O Si O Si O O O O Si O O O O O Si O O O O Hf O O O O Hf O O Hf O Hf Hf O O O O O Hf O Hf O Hf O Hf Hf Hf O Hf O Hf O Hf O Hf O O Hf O O Hf O Hf O O O O O O Hf Hf Hf Hf O O O O Hf O O O O O O O O O Hf O O O W O V V O W O V O O O O O O O O O O O O V O V V O O O O", "tags": "11010110011110111000000011111010111100011100100100101001100110111001000112222112122212121111211211121212221122211211221112111221122222221111221211111111111111111111111111111", "positions_angstrom": [[10.316, 2.175, 13.43], [8.788, 2.009, 12.926], [9.562, 9.841, 6.397], [7.588, 7.083, 10.638], [8.583, 8.67, 5.789], [0.554, 2.813, 12.131], [10.276, 0.846, 10.467], [3.155, 3.699, 7.952], [9.185, 4.072, 5.692], [3.616, 6.754, 10.826], [3.485, 0.19, 9.622], [10.421, 9.235, 12.045], [7.625, 8.38, 9.61], [2.905, 9.26, 7.684], [3.392, 8.078, 9.96], [5.7, 3.587, 9.661], [2.701, 9.321, 9.248], [1.441, 1.63, 7.387], [7.373, 2.01, 5.871], [2.531, 6.176, 7.402], [7.741, 3.559, 6.323], [5.068, 5.57, 7.681], [2.299, 7.861, 5.461], [6.284, 1.317, 8.143], [10.798, 9.586, 13.587], [1.434, 2.796, 9.7], [9.082, 9.054, 9.772], [2.084, 0.865, 11.611], [6.796, 0.651, 12.161], [8.574, 0.166, 7.414], [6.084, 9.826, 11.645], [7.752, 3.458, 7.978], [5.942, 6.837, 14.659], [6.854, 2.607, 9.025], [3.598, 0.61, 11.167], [7.578, 2.021, 11.899], [7.122, 0.737, 6.886], [2.515, 6.272, 5.784], [0.587, 4.054, 7.407], [9.638, 9.041, 14.546], [4.478, 9.977, 11.91], [3.364, 5.524, 9.807], [2.121, 0.061, 5.483], [1.067, 1.28, 5.818], [6.57, 7.099, 11.927], [4.037, 5.784, 5.307], [10.129, 0.573, 5.484], [1.159, 9.293, 9.686], [3.575, 5.255, 8.236], [0.416, 9.106, 6.908], [6.622, 3.293, 12.316], [7.108, 8.424, 6.488], [1.314, 2.417, 18.572], [5.492, 5.781, 6.121], [1.964, 9.177, 6.358], [6.478, 9.449, 10.102], [6.637, 8.608, 12.51], [1.657, 3.068, 8.124], [7.347, 8.009, 8.047], [0.968, 1.854, 10.918], [5.15, 6.812, 11.244], [6.373, 9.893, 6.328], [4.373, 7.278, 14.195], [10.481, 3.231, 14.612], [10.346, 9.717, 10.506], [0.985, 2.749, 5.109], [1.237, 5.369, 5.236], [7.791, 2.15, 10.284], [6.233, 7.219, 5.855], [6.572, 4.59, 5.795], [0.334, 4.105, 5.806], [8.478, 7.223, 16.963], [7.071, 0.146, 16.241], [3.03, 7.926, 23.343], [1.267, 2.993, 25.158], [4.779, 6.813, 23.63], [6.525, 5.406, 23.144], [1.393, 9.538, 21.522], [3.035, 8.252, 19.763], [8.283, 0.186, 25.095], [6.601, 0.11, 20.984], [4.775, 2.997, 25.156], [1.274, 0.184, 25.101], [4.773, 1.562, 23.631], [1.834, 10.022, 17.353], [1.279, 6.81, 23.636], [8.326, 2.772, 19.77], [8.271, 2.996, 25.154], [8.431, 9.309, 20.63], [4.689, 6.062, 19.37], [7.082, 6.681, 19.082], [11.055, 4.576, 16.8], [10.022, 4.146, 24.731], [9.782, 1.126, 19.484], [7.515, 5.421, 17.256], [3.018, 0.149, 23.146], [10.185, -0.146, 21.072], [8.229, 1.393, 21.475], [2.977, 5.947, 20.647], [3.021, 4.145, 24.731], [3.354, 9.841, 21.207], [6.523, 2.677, 23.336], [8.207, 8.938, 15.89], [4.772, 5.437, 25.097], [1.269, 1.559, 23.629], [4.786, 8.245, 25.158], [6.407, 5.721, 20.821], [4.714, 6.535, 21.639], [6.524, 4.147, 24.725], [8.279, 8.246, 25.156], [6.53, 7.929, 23.334], [2.23, 5.721, 16.988], [1.172, 1.704, 21.364], [10.022, 5.406, 23.15], [10.612, 0.623, 17.787], [6.896, 3.88, 20.522], [10.032, 9.398, 24.727], [10.033, 7.927, 23.342], [5.237, 1.822, 16.936], [9.759, 4.09, 20.66], [2.879, 0.577, 19.764], [1.284, 8.242, 25.163], [3.509, 4.184, 16.818], [5.096, 7.98, 18.747], [8.696, 8.196, 18.885], [8.274, 1.562, 23.625], [6.532, 9.395, 24.726], [6.052, 4.159, 17.961], [5.314, 9.05, 20.521], [6.527, 0.153, 23.144], [8.27, 5.438, 25.103], [8.279, 6.812, 23.63], [4.776, 0.186, 25.099], [3.02, 2.674, 23.346], [10.028, 0.152, 23.14], [3.016, 5.401, 23.148], [2.592, 3.981, 20.74], [6.837, 1.132, 19.148], [9.77, 1.88, 16.615], [4.718, 9.886, 17.744], [1.273, 5.434, 25.108], [3.031, 9.395, 24.731], [3.411, 7.574, 17.36], [10.021, 2.68, 23.338], [8.292, 6.392, 21.525], [2.294, 2.325, 20.014], [4.816, 0.927, 21.521], [2.697, 7.321, 13.797], [9.931, 5.73, 21.016], [6.882, 9.028, 18.259], [1.824, 8.429, 18.188], [9.293, 9.676, 17.469], [6.095, 0.333, 17.605], [0.404, 0.701, 13.813], [1.087, 6.407, 21.459], [8.51, 4.584, 15.672], [2.614, 6.777, 12.128], [6.032, 5.851, 15.915], [1.99, 5.977, 18.886], [4.241, 4.555, 12.13], [8.674, 3.824, 18.056], [10.846, 8.977, 19.273], [6.582, 8.226, 15.09], [1.755, 8.83, 13.888], [4.058, 2.758, 19.188], [9.796, 3.631, 16.225], [4.379, 1.984, 11.375], [4.68, 3.262, 17.695], [5.164, 3.508, 11.386], [2.031, 6.235, 14.819], [0.875, 7.444, 17.066], [9.746, 6.476, 19.513], [6.664, 6.225, 13.289]]}, "run_times": ["melt and quench of 2 cells with the learned potential PET-MAD, 64 runs (173 atoms): 3,516 to 6,441 s each on 4 vCPUs (AMD EPYC).", "r²SCAN relaxation, 128 runs (173 atoms): 107 to 1,546 s each on 16 vCPUs (AMD EPYC, Intel Xeon).", "HSE06 single point, 4 runs (173 atoms): 647 to 3,188 s each on 16 vCPUs (AMD EPYC, Intel Xeon)."]}